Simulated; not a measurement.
{"formula": "Mn2CoRh9", "space_group": "P4/mmm", "property": "magnetic moments under pressure", "method": {"name": "r²SCAN, from cells of slightly less and more volume with the shape and atoms relaxed, at 0 K", "program": "dft", "known_error": "In our tests of r²SCAN on three strongly magnetic metals, the net moment's fall with pressure was within 12% of the measured one in two of them, but three times too small in YFe₂, and in 29 crystals whose d ln m/d ln V was 1 or more, another meta-GGA found no magnetic order in half, and typically differed by a factor of two in the rest."}, "notes": ["The remaining notes are on the crystal's structure and ground state.", "r²SCAN puts the magnetic metals Cr, Fe and Co too low in energy beside many of their compounds, so one that has been made can seem unstable, most of all where that element is among its competing phases.", "r²SCAN can give a metal moments that are too large, or that the real one lacks, and can choose the wrong order."], "structure": {"cell": {"a": 3.781, "c": 11.368}, "sites": [["Mn", "2g", 0, 0, 0.3314], ["Co", "1a", 0, 0, 0], ["Rh", "1c", 0.5, 0.5, 0], ["Rh", "2e", 0, 0.5, 0.5], ["Rh", "2h", 0.5, 0.5, 0.3323], ["Rh", "4i", 0, 0.5, 0.1623]], "relaxed_in": "r²SCAN", "starting_structure": "a calculated one from the Alexandria database"}, "values": {"log_moment_slope_with_log_volume": 0.89, "hydrostatic_bulk_modulus_GPa": 226}, "ground_state": {"method": "r²SCAN", "program": "dft", "energy_above_hull_meV_per_atom": 20, "magnetic_order": "antiferromagnetic"}, "notes_on_the_results": {"notes": ["With 2% less and more volume (steps of 0.02 in ln V), and the shape and atoms relaxed, in the same magnetic order, the pressure changes by +4.73 and −4.30 GPa, which is a bulk modulus of 226 GPa. Each 1% of volume changes a by 0.34% and c by 0.32%.", "The integral of the spin density's size, which is 1.06 μB per atom, changes by −1.84% when squeezed and by +1.73% when stretched, so d ln m/d ln V is 0.89."]}, "run_times": {"this_property": ["r²SCAN relaxation in a fixed cell, 5 runs (24 atoms, 324 k-points, spin-polarised): from 51 s (1 step) to 5.0 min (3 steps) on 16 vCPUs (Intel Xeon), summing to 12 min."]}}